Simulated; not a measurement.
{"formula": "Ti5Fe4Cu", "space_group": "P4/mmm", "property": "optical response and colour of a metal", "method": {"name": "r²SCAN", "program": "dft", "known_error": "In our tests on 21 metals, its reflectance near 633 nm missed the measured one by 4 percentage points in the median, but by 19 to 28 in copper, TiN and AuAl₂, and in an earlier test by 38 in VN."}, "notes": ["The spectrum is that of independent particles, without local fields or spin–orbit coupling. The free electrons' damping isn't calculated, but taken as 0.1 eV. The transitions between bands are smeared by 0.1 eV, and their lifetimes, which would smooth peaks and dips, are left out.", "A reflectance is a flat surface's at normal incidence, and the colour is that of its mirror reflection in daylight. They and ε are means over polarisations. The film is free-standing and has that mean ε, and the sunlight is AM1.5G. The sphere is far smaller than the wavelength, and a value for a range is a mean over photon energy. The dip is the lowest clear local minimum from 390 to 750 nm, and its place is only rough.", "These are the figures of the magnetic order that is given, and can change much with that order. The plasma energy and colour can be far off if the moments are false.", "The lowest plasmon is taken as the first energy at which ε₁ rises through zero with an ε₂ under 2, or under 5 if that zero is sharp. The strongest peak of energy loss can lie far higher. Over 8 eV ε₁ often grazes zero, so the plasmon can be many eV wide, and another zero could have counted. Its energy hasn't been tested against measurement.", "The remaining notes are on the crystal's structure and ground state.", "r²SCAN puts the magnetic metals Cr, Fe and Co too low in energy beside many of their compounds, so one that has been made can seem unstable, most of all where that element is among its competing phases.", "r²SCAN can give a metal moments that are too large, or that the real one lacks, and can choose the wrong order."], "caution": "The crystal's structure or ground state is in some doubt; see the notes after the results.", "values": {"unscreened_plasma_energy_of_free_electrons_eV": 3.7, "least_unscreened_plasma_energy_over_polarisations_eV": 3.01, "polarisation_of_plasmon_and_onset": "across c", "lowest_plasmon_eV": 16.12, "interband_onset_eV": null, "reflectance_percent": {"450 nm": 51, "550 nm": 51, "633 nm": 54, "650 nm": 54}, "permittivity_at_633_nm": {"ε1": 7.1, "ε2": 26}, "dip_in_reflectance": {"wavelength_nm": 510, "reflectance_percent": 50}, "interband_ε2": {"0.5 eV": 56, "0.75 eV": 37, "1 eV": 28, "1.25 eV": 25, "1.5 eV": 21, "2 eV": 25, "3 eV": 23, "5 eV": 12}, "colour_CIELAB": {"L*": 77, "a*": 2, "b*": 1, "C*": 2}, "sunlight_absorbed_by_an_opaque_piece_percent": 44, "daylight_through_a_10_nm_film_percent": 20, "width_of_hyperbolic_range_eV": 0.0, "absorption_of_a_small_sphere_in_water_um2_per_um3": {"400 to 700 nm": 9.8, "700 to 1350 nm": 5.0}, "mean_interband_ε2_from_800_to_2500_nm": 31}, "structure": {"cell": {"a": 2.975, "c": 15.047}, "sites": [["Ti", "1a", 0, 0, 0], ["Ti", "2g", 0, 0, 0.1959], ["Ti", "2g", 0, 0, 0.3916], ["Fe", "2h", 0.5, 0.5, 0.0984], ["Fe", "2h", 0.5, 0.5, 0.2974], ["Cu", "1d", 0.5, 0.5, 0.5]], "relaxed_in": "r²SCAN", "starting_structure": "a calculated one from the Alexandria database"}, "ground_state": {"method": "r²SCAN", "program": "dft", "energy_above_hull_meV_per_atom": 24, "magnetic_order": "ferrimagnetic", "kind_of_order_is_decided_in_this_method": false}, "notes_on_the_results": {"notes": ["The free electrons' plasma energy is 3.70 eV (4.0 across c and 3.0 along c). The plasmon is given for light polarised across c, where the crystal conducts best. That polarisation's ε₁ first rises through zero at 0.97 eV, but with an ε₂ of 28 that is too damped to count as a plasmon. The lowest zero that is sharp, or has little loss, is the plasmon at 16.12 eV.", "For light polarised across c, the ε₂ of the transitions between bands is already over 1 at 0.3 eV, the lowest energy that is looked at, so no onset is given. A clear window, in which it stays under 1 just above the plasmon, is looked for only where the plasmon lies under 5 eV.", "The absorption of a small sphere of it in water has no strong, clear peak between 0.5 and 5 eV, but rises to 40 μm² per μm³ by 5 eV. The sphere's plasmon needs ε₁ near −3.5 and a small ε₂.", "From 3.30 eV to 3.47 eV, ε₁ is negative for one polarisation and positive for another, and that is the widest of several such stretches. But to count as hyperbolic it has to be larger in size than ε₂ in both, and no such range is 0.05 eV wide. Within that stretch it comes nearest at 3.40 eV, where ε is 2.1 + 26i across c and −1.4 + 22i along c.", "The remaining notes are on the crystal's structure and ground state.", "The magnetic order is undecided, since the lowest states are too close to rank with confidence."]}, "run_times": {"this_property": ["r²SCAN single point with independent-particle optics (10 atoms, 676 k-points, 88 empty bands, k·p interpolation between the k-points, spin-polarised): 69 min on 4 vCPUs (AMD EPYC)."]}}